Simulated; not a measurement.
{"material": "amorphous SiO₂/largely crystalline HfO₂ with an oxide layer of 50% Sr and 50% Ti", "family": "dipole layers between amorphous silica and largely crystalline hafnia", "design": {"dopant": "Sr", "codopant": "Ti", "share": 50}, "added_cations_1e14_per_cm2": {"Sr": 3.63, "Ti": 3.63}, "method": "Learned potentials made this structure. NEP89 quenched the two films, and PET-MAD relaxed them, and then, with every mass set to 25 u, melted the middle of the stack at 5000 K, held it at 3200 K for 4.5 ps, cooled it to 1400 K in 9 ps and then to 100 K, and relaxed it. r²SCAN at 500 eV (PAW, Γ point, dipole correction) then relaxed it for up to 12 steps, towards 0.12 eV/Å. Atoms tagged 0 stayed where the potentials put them, and those tagged 2 moved as one body. The undoped stacks' and crystalline oxides' values were calculated beforehand in the DFT code, with the same PAW files. A threshold shift is the vacuum step of a blank, which is the same stack with a layer of HfO₂, less this stack's.", "check_against_measurements": "This method missed its check: for six elements, differences between mean shifts were 0.32 V off, where 0.25 was allowed and predicting no change gives 0.44. That supports a large change's direction, and not its size. The other quantities are unchecked. Measured with Sr alone, in other stacks: the most negative of five caps of unknown dose (Kirsch et al., Applied Physics Letters, 2008), whose shifts were 0.25 to 0.6 V in size (Sivasubramani et al., VLSI Symposium 2007). Measured with Ti alone, in other stacks: about +0.25 V for 1 nm of its oxide (Maeng et al., Applied Physics Letters 96, 082905, 2010).", "limits": "There is no silicon channel, gate metal or fixed charge, and the layer was put at the interface by hand. The potentials have no explicit long-range electrostatics. PET-MAD's energies favour large dipoles more than r²SCAN's do, so it probably exaggerates differences between layers. The slab's free faces can set its gap. The melt's height is fixed by an assumed volume for each oxide, which the added thickness mostly repeats.", "note": "This is one small glass. Its step scatters from glass to glass by 0.6 to 1.2 V, depending on the layer, so only the mean of many is a prediction. A state's shares are as the DFT code divides it among the atoms, and another division would give other shares.", "zero_of_the_shifts": "The blank only adds HfO₂ to HfO₂, which should shift nothing, yet its vacuum step lies 0.26 ± 0.05 V from that of the stack with no layer, for an unknown cause. So the zero of these shifts is unsure by about that much, and those from the blank were mostly more negative than the measured ones.", "threshold_shift_of_all_cells_V": {"mean": -0.597, "standard_error": 0.075, "cells": 128, "mean_from_the_stack_with_no_layer": -0.332}, "r2SCAN": {"vacuum_step_hafnia_less_silica_eV": -0.577, "slab_gap_eV": 3.147, "highest_filled_state_shares": {"Si": 0.0, "O": 0.96, "Hf": 0.04, "Ti": 0.0, "Sr": 0.0}, "lowest_empty_state_shares": {"Si": 0.0, "O": 0.19, "Hf": 0.04, "Ti": 0.77, "Sr": 0.0}, "threshold_shift_V": -1.444, "largest_force_left_eV_per_angstrom": 0.059, "dopants": {"Sr": {"effective_coordination_number": 5.03, "oxygen_bond_angstrom": 2.55, "share_of_its_oxygens_on_Si": 0.56, "share_of_its_oxygens_on_Hf": 0.5}, "Ti": {"effective_coordination_number": 4.47, "oxygen_bond_angstrom": 1.872, "share_of_its_oxygens_on_Si": 0.06, "share_of_its_oxygens_on_Hf": 0.82}}, "Si_O_Si_bridges": 44, "oxygens_on_one_Si": 8, "O_O_bonds": 0}, "structure_from_the_learned_potentials": {"cell_angstrom": [10.5, 10.5, 29.0], "elements": "Si O O Si O O Si O O O O O O O O O O O Si Si O Si O O O O Si Si O O Si O O Si Si O Si O Si Si O O O O Si Si O O O O O O O Si Si O O O Si Si Si O O Si O O O Si O O O Si O Hf Hf O Hf O O O Hf O O Hf O O O O O O Hf Hf Hf O O O O Hf O Hf Hf O O Hf Hf O O Hf O Hf Hf O Hf O Hf O Hf O O O O O Hf O O Hf O O O Hf O O O O O O O O O O O Hf O Hf O O Ti Sr Ti Ti O O O Ti O O O O O Sr Sr Sr O O", "tags": "11011001011100100110111101100100010001010000011110010010001101101000101011122212211221222112121122221112122112222112111122112212112121122122111211111111111111111111", "positions_angstrom": [[5.278, 9.492, 10.953], [3.47, 6.633, 9.883], [6.627, 9.704, 5.417], [1.185, 9.892, 12.1], [7.61, 5.829, 12.311], [6.718, 4.893, 7.61], [4.509, 2.993, 8.324], [5.889, 2.887, 9.157], [7.6, 8.615, 7.708], [3.307, 7.948, 15.031], [5.125, 5.395, 11.486], [6.591, 9.218, 10.072], [5.556, 5.339, 5.273], [1.045, 4.351, 5.934], [4.087, 9.848, 9.904], [8.348, 3.036, 8.274], [1.243, 9.675, 5.548], [7.381, 4.667, 10.212], [10.428, 3.936, 11.378], [0.204, 8.68, 6.324], [4.857, 8.084, 11.698], [9.223, 8.947, 13.478], [5.493, 0.135, 12.041], [3.088, 6.477, 12.643], [4.457, 6.346, 7.393], [10.168, 10.124, 12.783], [4.113, 6.648, 11.389], [7.862, 9.688, 6.493], [9.864, 2.401, 6.237], [1.388, 3.386, 10.781], [4.021, 10.445, 8.433], [7.293, 3.114, 5.825], [2.915, 6.08, 5.3], [0.574, 2.394, 9.671], [3.371, 5.82, 8.456], [4.822, 3.277, 6.744], [7.117, 3.914, 8.854], [9.655, 2.765, 10.472], [1.555, 5.878, 6.19], [6.596, 4.704, 11.674], [3.652, 4.265, 8.873], [3.831, 10.454, 5.313], [1.917, 5.953, 7.771], [3.85, 1.557, 8.523], [6.113, 4.17, 6.272], [2.326, 7.387, 13.773], [8.339, 7.259, 10.025], [1.858, 8.736, 13.035], [7.791, 9.641, 13.694], [1.891, 1.73, 6.166], [5.171, 9.845, 7.452], [0.608, 0.836, 9.291], [8.015, 0.734, 6.982], [0.844, 2.901, 6.67], [8.796, 6.557, 11.444], [9.223, 9.119, 5.815], [2.683, 10.059, 7.598], [0.941, 3.118, 8.284], [0.151, 9.768, 9.338], [7.897, 8.665, 9.325], [2.395, 0.167, 6.111], [10.174, 3.527, 12.898], [9.332, 7.706, 12.43], [8.362, 2.306, 6.803], [0.924, 9.165, 10.617], [4.749, 7.971, 5.394], [0.517, 7.113, 5.932], [4.431, 6.442, 5.779], [9.046, 9.778, 9.63], [0.293, 8.938, 7.931], [2.026, 0.714, 12.03], [5.069, 9.499, 5.852], [1.162, 6.573, 14.499], [7.565, 8.438, 19.883], [0.423, 8.998, 19.413], [3.708, 9.079, 21.907], [4.826, 7.33, 22.196], [6.191, 0.328, 23.668], [2.334, 9.482, 18.853], [3.707, 5.584, 21.908], [4.824, 0.329, 22.194], [5.584, 2.561, 17.653], [8.981, 9.241, 18.832], [7.489, 9.073, 23.297], [3.708, 2.081, 21.906], [9.129, 5.396, 15.086], [8.959, 5.576, 21.908], [6.235, 2.073, 21.71], [8.633, 0.323, 23.719], [7.784, 1.854, 18.961], [9.338, 5.57, 18.834], [2.241, 9.078, 23.301], [5.49, 5.651, 19.439], [3.384, 3.831, 23.72], [4.332, 1.15, 14.632], [5.177, 3.794, 20.1], [8.633, 3.822, 23.718], [4.823, 3.832, 22.194], [8.638, 7.325, 23.725], [7.486, 2.073, 23.294], [4.392, 9.183, 19.028], [0.554, 5.504, 17.573], [4.124, 10.309, 17.147], [2.238, 2.08, 23.296], [10.373, 6.84, 16.022], [0.942, 3.83, 23.67], [8.96, 9.073, 21.907], [2.427, 9.128, 16.707], [6.567, 0.84, 16.102], [10.077, 7.325, 22.199], [10.073, 3.825, 22.195], [0.989, 9.068, 21.717], [7.488, 5.574, 23.297], [9.647, 1.456, 17.236], [4.473, 6.356, 16.4], [3.39, 7.332, 23.727], [2.294, 4.305, 17.373], [4.865, 7.455, 20.082], [6.734, 4.042, 15.646], [4.868, 0.41, 20.024], [6.237, 9.071, 21.713], [6.196, 7.325, 23.67], [5.923, 2.039, 19.54], [1.078, 2.686, 18.347], [6.192, 3.828, 23.668], [2.238, 5.58, 23.3], [0.787, 3.309, 15.636], [0.985, 2.073, 21.712], [8.667, 6.847, 17.155], [9.83, 2.09, 19.223], [6.236, 5.575, 21.712], [3.701, 5.286, 18.354], [0.986, 5.574, 21.714], [9.768, 3.95, 20.014], [10.378, 0.367, 20.084], [3.384, 0.331, 23.718], [8.958, 2.072, 21.904], [3.132, 5.096, 15.778], [0.947, 7.324, 23.675], [0.942, 0.33, 23.669], [6.366, 9.107, 18.526], [7.543, 2.514, 16.734], [6.061, 5.749, 17.563], [10.074, 0.324, 22.195], [9.706, 8.467, 14.956], [7.519, 6.484, 19.584], [7.382, 5.629, 16.13], [5.445, 9.409, 14.206], [1.008, 1.798, 16.67], [9.81, 3.744, 14.654], [0.698, 8.27, 17.34], [8.671, 2.43, 14.917], [8.388, 4.237, 17.649], [4.589, 1.406, 16.339], [3.874, 7.841, 17.539], [10.123, 7.261, 20.041], [1.464, 0.191, 15.996], [2.972, 2.414, 16.792], [6.43, 3.267, 12.31], [3.906, 2.074, 12.453], [7.994, 1.403, 12.574], [8.213, 9.598, 16.612], [9.996, 5.469, 11.12], [6.167, 6.832, 15.324]]}, "structure_after_r2SCAN": {"cell_angstrom": [10.5, 10.5, 29.0], "elements": "Si O O Si O O Si O O O O O O O O O O O Si Si O Si O O O O Si Si O O Si O O Si Si O Si O Si Si O O O O Si Si O O O O O O O Si Si O O O Si Si Si O O Si O O O Si O O O Si O Hf Hf O Hf O O O Hf O O Hf O O O O O O Hf Hf Hf O O O O Hf O Hf Hf O O Hf Hf O O Hf O Hf Hf O Hf O Hf O Hf O O O O O Hf O O Hf O O O Hf O O O O O O O O O O O Hf O Hf O O Ti Sr Ti Ti O O O Ti O O O O O Sr Sr Sr O O", "tags": "11011001011100100110111101100100010001010000011110010010001101101000101011122212211221222112121122221112122112222112111122112212112121122122111211111111111111111111", "positions_angstrom": [[5.303, 9.472, 10.936], [3.485, 6.647, 9.862], [6.627, 9.704, 5.417], [1.244, 9.865, 12.076], [7.671, 5.841, 12.281], [6.718, 4.893, 7.61], [4.509, 2.993, 8.324], [5.887, 2.893, 9.158], [7.6, 8.615, 7.708], [3.355, 7.841, 14.95], [5.196, 5.426, 11.423], [6.609, 9.151, 10.069], [5.556, 5.339, 5.273], [1.045, 4.351, 5.934], [4.11, 9.84, 9.896], [8.348, 3.036, 8.274], [1.243, 9.675, 5.548], [7.426, 4.66, 10.2], [10.468, 3.909, 11.344], [0.204, 8.68, 6.324], [4.854, 8.083, 11.695], [9.288, 8.911, 13.43], [5.55, 0.122, 12.006], [3.107, 6.409, 12.579], [4.457, 6.346, 7.393], [10.245, 10.101, 12.781], [4.143, 6.638, 11.355], [7.862, 9.688, 6.493], [9.864, 2.401, 6.237], [1.422, 3.344, 10.757], [4.021, 10.445, 8.433], [7.293, 3.114, 5.825], [2.915, 6.08, 5.3], [0.593, 2.368, 9.66], [3.371, 5.82, 8.456], [4.822, 3.277, 6.744], [7.117, 3.914, 8.854], [9.675, 2.746, 10.446], [1.555, 5.878, 6.19], [6.646, 4.72, 11.659], [3.652, 4.265, 8.873], [3.831, 10.454, 5.313], [1.917, 5.953, 7.771], [3.85, 1.557, 8.523], [6.113, 4.17, 6.272], [2.353, 7.325, 13.704], [8.397, 7.228, 9.977], [1.936, 8.699, 12.979], [7.843, 9.579, 13.616], [1.891, 1.73, 6.166], [5.171, 9.845, 7.452], [0.623, 0.819, 9.258], [8.015, 0.734, 6.982], [0.844, 2.901, 6.67], [8.865, 6.541, 11.401], [9.223, 9.119, 5.815], [2.683, 10.059, 7.598], [0.941, 3.118, 8.284], [0.161, 9.756, 9.339], [7.923, 8.64, 9.319], [2.395, 0.167, 6.111], [10.225, 3.489, 12.854], [9.429, 7.693, 12.36], [8.362, 2.306, 6.803], [0.959, 9.148, 10.592], [4.749, 7.971, 5.394], [0.517, 7.113, 5.932], [4.431, 6.442, 5.779], [9.058, 9.767, 9.634], [0.293, 8.938, 7.931], [2.082, 0.686, 11.978], [5.069, 9.499, 5.852], [1.174, 6.507, 14.395], [7.642, 8.279, 19.777], [0.508, 8.849, 19.319], [3.793, 8.92, 21.79], [4.911, 7.172, 22.079], [6.276, 0.169, 23.551], [2.417, 9.347, 18.758], [3.792, 5.425, 21.791], [4.908, 0.171, 22.076], [5.641, 2.441, 17.558], [9.058, 9.091, 18.746], [7.574, 8.914, 23.18], [3.793, 1.923, 21.789], [9.179, 5.298, 15.008], [9.044, 5.418, 21.791], [6.32, 1.915, 21.593], [8.718, 0.165, 23.602], [7.85, 1.72, 18.863], [9.402, 5.43, 18.741], [2.326, 8.919, 23.184], [5.554, 5.499, 19.334], [3.469, 3.673, 23.603], [4.381, 1.043, 14.554], [5.256, 3.641, 19.99], [8.718, 3.663, 23.6], [4.908, 3.674, 22.077], [8.723, 7.167, 23.608], [7.571, 1.914, 23.177], [4.466, 9.03, 18.944], [0.594, 5.389, 17.469], [4.197, 10.188, 17.064], [2.323, 1.921, 23.179], [10.413, 6.754, 15.947], [1.027, 3.671, 23.553], [9.045, 8.914, 21.79], [2.505, 9.012, 16.628], [6.619, 0.735, 15.987], [10.162, 7.166, 22.082], [10.158, 3.666, 22.077], [1.074, 8.91, 21.6], [7.573, 5.415, 23.18], [9.718, 1.334, 17.135], [4.53, 6.23, 16.304], [3.475, 7.173, 23.61], [2.34, 4.191, 17.29], [4.936, 7.301, 19.971], [6.778, 3.93, 15.538], [4.953, 0.256, 19.923], [6.322, 8.913, 21.596], [6.281, 7.167, 23.553], [5.99, 1.89, 19.437], [1.141, 2.555, 18.25], [6.277, 3.669, 23.551], [2.323, 5.422, 23.183], [0.846, 3.218, 15.567], [1.07, 1.915, 21.595], [8.712, 6.736, 17.063], [9.9, 1.94, 19.119], [6.321, 5.416, 21.595], [3.763, 5.161, 18.254], [1.071, 5.415, 21.597], [9.834, 3.802, 19.9], [10.46, 0.217, 19.968], [3.469, 0.172, 23.601], [9.042, 1.914, 21.787], [3.152, 4.999, 15.696], [1.032, 7.166, 23.558], [1.027, 0.171, 23.552], [6.446, 8.97, 18.431], [7.591, 2.415, 16.636], [6.116, 5.627, 17.46], [10.159, 0.165, 22.078], [9.745, 8.401, 14.904], [7.585, 6.33, 19.48], [7.425, 5.525, 16.033], [5.506, 9.326, 14.159], [1.075, 1.682, 16.567], [9.857, 3.653, 14.608], [0.777, 8.152, 17.248], [8.724, 2.323, 14.829], [8.439, 4.112, 17.544], [4.64, 1.294, 16.265], [3.964, 7.72, 17.437], [10.2, 7.104, 19.927], [1.556, 0.077, 15.913], [3.03, 2.31, 16.704], [6.469, 3.287, 12.3], [3.965, 2.035, 12.425], [7.979, 1.367, 12.581], [8.256, 9.503, 16.562], [10.052, 5.442, 11.075], [6.216, 6.724, 15.224]]}, "run_times": ["melt and quench of 2 cells with the learned potential PET-MAD, 64 runs (164 atoms): 2,207 to 5,026 s each on 4 vCPUs (AMD EPYC, Intel Xeon).", "r²SCAN relaxation, 128 runs (164 atoms): 118 to 1,129 s each on 16 vCPUs (AMD EPYC, Intel Xeon).", "HSE06 single point, 4 runs (164 atoms): 443 to 894 s each on 16 vCPUs (AMD EPYC, Intel Xeon)."]}